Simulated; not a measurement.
{"formula": "CsRb2PuCl8", "space_group": "P2/m", "property": "band gap", "method": {"name": "HSE06, without phonons or spin–orbit coupling", "program": "dft", "known_error": "We have no test on such magnets, and in our tests on four magnetic dioxides of actinides HSE06 missed the measured gap by 0.3 eV on average."}, "notes": ["Whether the gap is direct is judged in the zone of the magnetic cell, which is twice as large as the crystal's primitive cell and folds its bands.", "HSE06 with spin–orbit coupling isn't set up here for magnets.", "Spin–orbit coupling, which is left out, splits a partly filled f shell, and may change this gap markedly.", "The remaining notes are on the crystal's structure and ground state.", "A partly filled 5f shell has several states in r²SCAN, and a calculation can end in one that is up to 0.1 eV per atom above the lowest, with another gap and another ranking of the magnetic orders.", "r²SCAN puts the filled 5f levels of plutonium too high and the empty ones too low, so the real gap may be much wider than r²SCAN's, as it was by 1.5 to 2 eV in our tests of three dioxides.", "r²SCAN+rVV10 can choose the wrong magnetic order, or give one to a crystal that really has none."], "caution": "The crystal's structure or ground state is in some doubt; see the notes after the results.", "structure": {"cell": {"a": 6.508, "b": 9.882, "c": 6.746, "beta": 95.08}, "sites": [["Cs", "1a", 0, 0, 0], ["Rb", "2l", 0.5, 0.2623, 0.5], ["Pu", "1b", 0, 0.5, 0], ["Cl", "2m", 0.4912, 0, 0.8052], ["Cl", "2n", 0.3569, 0.5, 0.2037], ["Cl", "4o", 0.1011, 0.3082, 0.7607]], "relaxed_in": "r²SCAN+rVV10", "starting_structure": "a calculated one from the Alexandria database"}, "values": {"band_gap_eV": 2.29, "gap_type": "indirect, but nearly direct", "least_direct_gap_eV": 2.3, "band_gap_with_spin_orbit_eV": null}, "ground_state": {"method": "r²SCAN+rVV10", "program": "dft", "energy_above_hull_meV_per_atom": 112, "band_gap_eV": 0.77, "magnetic_order": "antiferromagnetic"}, "notes_on_the_results": {"notes": ["The remaining notes are on the crystal's structure and ground state.", "The ground state's moments on plutonium are the spins alone, without the orbital moments that spin–orbit coupling brings. The real moments on plutonium, and their order, may be quite different, or they may vanish.", "A further run with spin–orbit coupling ended with markedly other moments than the ground state's, which may or may not be the coupling's doing."]}, "run_times": {"this_property": ["HSE06 single point with band energies, 2 runs (24 atoms, 12 k-points, bands at 6 k-points, spin-polarised): 10 to 11 min each on 32 vCPUs (AMD EPYC).", "PBEsol+U single point, 2 runs (24 atoms, 4 k-points, spin-polarised): 12 to 16 s each on 4 vCPUs (AMD EPYC).", "PBEsol+U search for the lowest filling of the orbitals (24 atoms, 4 k-points, spin-polarised, light settings): 53 s on 4 vCPUs (AMD EPYC).", "Together these used 11 vCPU-hours."]}}